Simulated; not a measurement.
{"formula": "C24H12Cl4O8S8", "space_group": "C2/m", "property": "electric field gradients and quadrupole couplings", "method": {"name": "r²SCAN+rVV10", "program": "dft", "known_error": "In our tests on 74 crystals, 83 quadrupole couplings of various elements lay typically 10% from the measured ones, and within 25% four times in five, though small ones can be far off."}, "notes": ["The gradients are for atoms at rest. Vzz is the tensor's principal value of largest size. A coupling is the size of eQVzz/h, for the isotope's tabulated quadrupole moment Q (Stone, IAEA, INDC(NDS)-0833, 2021). A site's number counts its element's sites in the structure's order.", "Our tests had no ²H. Where water or a CH₃, NH₃ or NH₄ group turns, a measured coupling is an average, and can be far smaller."], "caution": "Some of these results are doubtful; see the notes after them.", "values": {"sites": {"C1": {"Vzz_1e21_V_per_m2": 4.15, "asymmetry": 0.02}, "C2": {"Vzz_1e21_V_per_m2": 3.7, "asymmetry": 0.32}, "C3": {"Vzz_1e21_V_per_m2": 3.52, "asymmetry": 0.44}, "C4": {"Vzz_1e21_V_per_m2": -2.07, "asymmetry": 0.97}, "C5": {"Vzz_1e21_V_per_m2": -2.75, "asymmetry": 0.03}, "C6": {"Vzz_1e21_V_per_m2": 1.59, "asymmetry": 0.27}, "C7": {"Vzz_1e21_V_per_m2": -2.61, "asymmetry": 0.03}, "H1": {"Vzz_1e21_V_per_m2": 2.68, "asymmetry": 0.18, "isotope": "2H", "quadrupole_coupling_size_MHz": 0.185, "highest_NQR_line_MHz": 0.147}, "H2": {"Vzz_1e21_V_per_m2": 2.7, "asymmetry": 0.06, "isotope": "2H", "quadrupole_coupling_size_MHz": 0.186, "highest_NQR_line_MHz": 0.143}, "H3": {"Vzz_1e21_V_per_m2": 2.84, "asymmetry": 0.09, "isotope": "2H", "quadrupole_coupling_size_MHz": 0.196, "highest_NQR_line_MHz": 0.152}, "O1": {"Vzz_1e21_V_per_m2": -14.4, "asymmetry": 0.32, "isotope": "17O", "quadrupole_coupling_size_MHz": 8.94, "highest_NQR_line_MHz": 2.63}, "O2": {"Vzz_1e21_V_per_m2": 15.4, "asymmetry": 0.72, "isotope": "17O", "quadrupole_coupling_size_MHz": 9.52, "highest_NQR_line_MHz": 2.64}, "S1": {"Vzz_1e21_V_per_m2": 17.9, "asymmetry": 0.6, "isotope": "33S", "quadrupole_coupling_size_MHz": 30.0, "highest_NQR_line_MHz": 15.9}, "S2": {"Vzz_1e21_V_per_m2": 17.6, "asymmetry": 0.53, "isotope": "33S", "quadrupole_coupling_size_MHz": 29.5, "highest_NQR_line_MHz": 15.4}, "Cl1": {"Vzz_1e21_V_per_m2": 34.7, "asymmetry": 0.1, "Vzz_axis": "towards a neighbouring C", "isotope": "35Cl", "quadrupole_coupling_size_MHz": 68.5, "highest_NQR_line_MHz": 34.3}, "Cl2": {"Vzz_1e21_V_per_m2": 35.5, "asymmetry": 0.15, "Vzz_axis": "towards a neighbouring C", "isotope": "35Cl", "quadrupole_coupling_size_MHz": 70.1, "highest_NQR_line_MHz": 35.2}}}, "structure": {"cell": {"a": 12.977, "b": 13.486, "c": 9.115, "beta": 118.06}, "sites": [["C", "4i", 0.033, 0, 0.1741], ["C", "4i", 0.3804, 0, 0.9235], ["C", "8j", 0.02, 0.0912, 0.094], ["C", "8j", 0.0612, 0.4091, 0.0392], ["C", "8j", 0.1338, 0.2661, 0.5219], ["C", "8j", 0.1526, 0.4484, 0.6042], ["C", "8j", 0.1498, 0.2666, 0.6789], ["H", "8j", 0.0811, 0.2675, 0.0925], ["H", "8j", 0.1192, 0.2013, 0.4441], ["H", "8j", 0.1532, 0.2015, 0.7503], ["O", "8j", 0.0396, 0.1737, 0.1651], ["O", "8j", 0.1245, 0.3248, 0.0784], ["S", "8j", 0.1339, 0.379, 0.4344], ["S", "8j", 0.1639, 0.3801, 0.7711], ["Cl", "4i", 0.0739, 0, 0.3847], ["Cl", "4i", 0.2292, 0, 0.822]], "relaxed_in": "r²SCAN+rVV10", "starting_structure": "a measured one from the Crystallography Open Database"}, "ground_state": {"method": "r²SCAN+rVV10", "program": "dft", "energy_above_hull_meV_per_atom": 311, "magnetic_order": "none"}, "notes_on_the_results": {"notes": ["By Löwdin's projections, Cl1's p orbital along the axis of Vzz holds 1.28 electrons, and the two across it 1.94 each on average; Cl2's p orbital along the axis of Vzz holds 1.27 electrons, and the two across it 1.93 each on average. These counts move charge from anions to cations, so they compare only between sites with like neighbours, and to about 0.03 electron. In our tests such counts followed large changes of a gradient, but not always those of about 10%.", "Where the asymmetry is near 1, Vzz's sign and axis say little.", "The remaining notes are on the crystal's structure and ground state.", "In our tests on crystals of molecules, so narrow a gap in r²SCAN+rVV10 was typically 25 to 40% narrower than HSE06's, which may itself be too narrow."]}, "run_times": {"this_property": ["r²SCAN+rVV10 single point with electric field gradients (56 atoms, 60 k-points): 31 s on 16 vCPUs (Intel Xeon).", "r²SCAN+rVV10 single point (56 atoms, 60 k-points): 20 s on 16 vCPUs (AMD EPYC).", "Together these used 14 vCPU-minutes."]}}